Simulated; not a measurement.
{"formula": "AlB12C2", "space_group": "Cm", "property": "lattice thermal conductivity", "of": {"temperature_K": 600}, "method": {"name": "the phonons' Boltzmann equation with three-phonon, four-phonon and isotope scattering but none by spins, and wave-like tunnelling between branches, on forces from r²SCAN", "program": "The DFT code, phono3py 4.13 and FourPhonon 1.3, with our own scripts for the force constants", "known_error": "In our test of r²SCAN near 300 K on 44 crystals that are bonded in three dimensions, it lay typically 13% above single crystals' measured values and 50% above polycrystals', and one in ten was off by a factor of 2. None of those was a metal or a magnet, or held hydrogen."}, "notes": ["The conductivity is a mean over directions, for the perfect lattice as it is at 0 K, whether or not that survives to this temperature.", "The forces are those of the antiferromagnetic state that was calculated, at 0 K. Heat that the spins carry is left out, and so is their scattering of phonons. That scattering would lower the lattice's part, above all where the spins are disordered. In our test at 300 K, MnF₂, MnO and MnTe, and NiO and Fe₂O₃ with a U, came out at 0.7 to 1.4 times their measured conductivities, but Cr₂O₃ at 3.4 times.", "The strongest bonds set the cubic forces' share, which says little of a loosely held atom.", "The carriers' medians are weighted by the heat that each mode carries, and that of the free path needn't be the product of the other two. These medians follow whichever modes still carry the heat, so more scattering can raise them.", "Branches are counted from the lowest at each wavevector.", "The phonons' mesh has 490 wavevectors, and a listed mode's share of the heat is that of all its equivalent wavevectors together. The modes nearest Γ also stand for the longer waves that the mesh misses, so their shares, and those of the lowest frequencies, depend on the mesh.", "Tunnelling between branches is in the conductivity, and is left out of the shares of the heat and of the medians.", "The crystal is taken as perfectly ordered, and any mixing of its elements on one kind of site, as in a solid solution, would usually lower the conductivity, and greatly if their masses differ widely.", "The heat capacity and the diffusivity too are the vibrations' alone.", "Wavevectors q are in the reciprocal axes of the conventional cell.", "The remaining notes are on the crystal's structure and ground state.", "r²SCAN can choose the wrong magnetic order, or give one to a crystal that really has none."], "caution": "Some of these results are doubtful; see the notes after them.", "structure": {"cell": {"a": 9.069, "b": 5.619, "c": 5.238, "beta": 120.59}, "sites": [["Al", "2a", 0, 0, 0], ["B", "2a", 0.2217, 0, 0.9607], ["B", "2a", 0.4064, 0, 0.6266], ["B", "2a", 0.4152, 0, 0.9626], ["B", "2a", 0.6026, 0, 0.6141], ["B", "4b", 0.0729, 0.3374, 0.2889], ["B", "4b", 0.2487, 0.1628, 0.3082], ["B", "4b", 0.3444, 0.2561, 0.0981], ["B", "4b", 0.47, 0.2593, 0.4977], ["C", "2a", 0.0351, 0, 0.6713], ["C", "2a", 0.7712, 0, 0.9207]], "relaxed_in": "r²SCAN", "starting_structure": "a guess, made by putting other elements into another crystal's structure, and relaxing or resizing it with learned potentials"}, "values": {"conductivity_W_per_m_K": 17, "conductivity_by_axis_W_per_m_K": {"a": 16, "b": 18, "c": 16}, "principal_conductivities_W_per_m_K": [15, 18, 18], "isotopically_pure_conductivity_W_per_m_K": 18, "conductivity_in_100_nm_grains_W_per_m_K": 11, "conductivity_by_axis_within_one_100_nm_grain_W_per_m_K": {"a": 9.7, "b": 11, "c": 9.5}, "frequency_below_which_heat_is_carried_in_100_nm_grains_cm-1": {"50%": 224, "90%": 514}, "percent_of_heat_by_the_lowest_three_branches_in_100_nm_grains": 57, "lattice_thermal_diffusivity_mm2_per_s": 4.0, "isochoric_heat_capacity_MJ_per_m3_K": 4.26, "heat_carriers": {"median_free_path_nm": 58, "median_speed_km_per_s": 7.8, "median_lifetime_ps": 5.9, "percent_of_heat_capacity_that_carries_half_the_heat": 0.32}, "frequency_below_which_heat_is_carried_cm-1": {"50%": 149, "90%": 433}, "percent_of_heat_by_frequency_cm-1": {"0 to 100": 22, "100 to 200": 44, "200 to 300": 10, "300 to 400": 12, "400 to 500": 6, "500 to 600": 3, "over 600": 4}, "percent_of_heat_by_branch": {"1": 20, "2": 29, "3": 23, "4": 6, "5": 6, "6": 2, "7 to 45": 13}, "modes_that_carry_the_most_heat": [{"branch": 2, "at": "q = (0, 1/7, 0)", "equivalent_wavevectors": 2, "frequency_cm-1": 81, "speed_km_per_s": 9.4, "lifetime_ps": 33, "percent_of_heat": 4.8}, {"branch": 3, "at": "q = (1/5, 0, 0)", "equivalent_wavevectors": 2, "frequency_cm-1": 121, "speed_km_per_s": 14, "lifetime_ps": 12, "percent_of_heat": 3.7}, {"branch": 2, "at": "q = (1/5, 0, 0)", "equivalent_wavevectors": 2, "frequency_cm-1": 78, "speed_km_per_s": 8.9, "lifetime_ps": 29, "percent_of_heat": 3.6}, {"branch": 3, "at": "q = (1/5, 0, −1/7)", "equivalent_wavevectors": 2, "frequency_cm-1": 124, "speed_km_per_s": 12, "lifetime_ps": 12, "percent_of_heat": 3.4}, {"branch": 3, "at": "q = (0, 0, 1/7)", "equivalent_wavevectors": 2, "frequency_cm-1": 149, "speed_km_per_s": 14, "lifetime_ps": 11, "percent_of_heat": 3.3}, {"branch": 1, "at": "q = (0, 1/7, 0)", "equivalent_wavevectors": 2, "frequency_cm-1": 67, "speed_km_per_s": 7.8, "lifetime_ps": 32, "percent_of_heat": 3.1}, {"branch": 2, "at": "q = (1/5, 0, −1/7)", "equivalent_wavevectors": 2, "frequency_cm-1": 84, "speed_km_per_s": 8.8, "lifetime_ps": 20, "percent_of_heat": 2.7}, {"branch": 3, "at": "q = (0, 1/7, 0)", "equivalent_wavevectors": 2, "frequency_cm-1": 122, "speed_km_per_s": 13, "lifetime_ps": 9.2, "percent_of_heat": 2.7}], "heat_capacity_weighted_anharmonic_linewidth_percent_of_frequency": 1.1, "cubic_forces_at_classical_thermal_displacements_percent_of_harmonic": 17, "four_phonon_percent_of_heat_carrying_phonons_scattering": 5, "tunnelling_percent_of_conductivity": 5}, "ground_state": {"method": "r²SCAN", "program": "dft", "energy_above_hull_meV_per_atom": 0, "magnetic_order": "antiferromagnetic"}, "notes_on_the_results": {"notes": ["The force constants were fitted to the forces in 70 randomly displaced supercells, without the long-range forces of Born charges, which couldn't be calculated.", "The direction of the lowest principal value lies 28° from c.", "The conductivity would be 5% higher without four-phonon scattering, and unchanged in the relaxation-time approximation.", "Our own correction for the longest sound waves, which phono3py's mesh samples poorly, gives 19% of the conductivity.", "The grains' walls are taken to scatter every phonon. The conductivity in grains includes 0.91 W/(m K) of tunnelling, which was calculated again with the walls' scattering added to the modes' widths. The values by axis within one grain include tunnelling.", "Tunnelling isn't calculated again for the mean values without four-phonon scattering and with one isotope of each element, but is held at 0.90 W/(m K).", "By the fitted force constants, the lowest optical mode at Γ is 210 cm⁻¹, moving the atoms mostly along b, with 80% of its kinetic energy on Al and 16% on B; and the lowest mode of the waves that double the cell, at q = (0, 0, 1/2), is 182 cm⁻¹, moving the atoms mostly along b, with 89% of its kinetic energy on Al and 11% on B. A mode can be low because its atoms are heavy, so these shares needn't show which atom is held most loosely.", "A separate calculation of its harmonic spectrum, by frozen waves, found no imaginary mode at its own wavevectors.", "The remaining notes are on the crystal's structure and ground state.", "In r²SCAN, a gap as narrow as this crystal's is often half the real one, or less."]}, "run_times": {"this_property": ["Drawing of randomly displaced supercells: 4 s on 4 vCPUs (AMD EPYC).", "r²SCAN single point, 74 runs (spin-polarised): from 23 s (90 atoms, 25 k-points) to 2.1 min (150 atoms, 48 k-points) on 16 vCPUs (AMD EPYC), summing to 71 min.", "PBEsol single point (30 atoms, 48 k-points, spin-polarised): 16 s on 4 vCPUs (AMD EPYC).", "PBEsol single point (30 atoms, 405 k-points, spin-polarised): 40 s on 16 vCPUs (AMD EPYC).", "PBEsol relaxation (30 atoms, 192 k-points, spin-polarised, 6 steps): 25 s on 16 vCPUs (AMD EPYC).", "PBEsol single point with band energies (30 atoms, 405 k-points, bands at 287 k-points, spin-polarised): 44 s on 16 vCPUs (AMD EPYC).", "phono3py and FourPhonon, phonon Boltzmann transport with three-phonon scattering and randomly sampled four-phonon processes, after a fit of force constants to given forces (15 atoms, 490 three-phonon q-points): 12 min on 16 vCPUs (AMD EPYC).", "Together these used 23 vCPU-hours."]}}